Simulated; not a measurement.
{"formula": "Ca2InNbO6", "space_group": "P2_1/c", "property": "infrared spectrum", "method": {"name": "r²SCAN, from the harmonic vibrations at Γ and the Born charges", "program": "dft", "known_error": "In our tests of r²SCAN on 200 measured infrared and Raman lines of 41 crystals, half of the frequencies were within 1.6% and nine in ten within 7%, soft ones worst, but no intensity was compared with a measurement."}, "notes": ["By symmetry, the optical modes are 12Ag + 12Bg, seen in Raman spectra alone; and 17Au + 16Bu, seen in infrared spectra alone.", "Only a few kinds of bond are examined in naming a mode's motion, so it may also stretch others.", "The lines are at their harmonic, transverse frequencies. Stability away from Γ wasn't calculated. Intensities are areas, averaged over directions and for a mole of the formula as it's written. A relative one has the largest as 100, and is null where symmetry forbids the line. Brackets give the direction of the field that is absorbed. Only the main shares of the kinetic energy are given.", "The remaining notes are on the crystal's structure and ground state.", "In a wide-gap oxide of Ti, V, Nb, Ta, Mo or W, the gap in r²SCAN is typically 0 to 15% below the measured edge of absorption, by our tests."], "caution": "Some of these results are doubtful; see the notes after them.", "structure": {"cell": {"a": 5.512, "b": 5.722, "c": 9.634, "beta": 124.74}, "sites": [["Ca", "4e", 0.2327, 0.0552, 0.7473], ["In", "2a", 0, 0, 0], ["Nb", "2d", 0.5, 0, 0.5], ["O", "4e", 0.1564, 0.1897, 0.4486], ["O", "4e", 0.2547, 0.7123, 0.4403], ["O", "4e", 0.3669, 0.0407, 0.2609]], "relaxed_in": "r²SCAN", "starting_structure": "a calculated one from the Open Quantum Materials Database"}, "values": {"infrared_active_lines": 33, "strongest_line_cm-1": 354, "its_intensity_km_per_mol": 1187, "total_intensity_km_per_mol": 11327, "highest_polar_longitudinal_frequency_cm-1": 736, "lines": [{"frequency_cm-1": 96, "symmetry": "Au (∥ b)", "relative_intensity": 0, "raman_active": false, "kinetic_energy": "Nb 30%, O 29%, In 27%"}, {"frequency_cm-1": 104, "symmetry": "Bu (⊥ b)", "relative_intensity": 24, "raman_active": false, "kinetic_energy": "O 39%, In 37%, Nb 18%"}, {"frequency_cm-1": 126, "symmetry": "Au (∥ b)", "relative_intensity": 5, "raman_active": false, "kinetic_energy": "In 47%, Ca 24%, Nb 19%"}, {"frequency_cm-1": 134, "symmetry": "Au (∥ b)", "relative_intensity": 2, "raman_active": false, "kinetic_energy": "In 48%, Ca 22%, Nb 20%"}, {"frequency_cm-1": 135, "symmetry": "Bu (⊥ b)", "relative_intensity": 6, "raman_active": false, "kinetic_energy": "Ca 53%, Nb 33%"}, {"frequency_cm-1": 145, "symmetry": "Bu (⊥ b)", "relative_intensity": 30, "raman_active": false, "kinetic_energy": "Ca 36%, In 35%, O 24%"}, {"frequency_cm-1": 148, "symmetry": "Ag", "relative_intensity": null, "raman_active": true, "kinetic_energy": "O 67%, Ca 33%"}, {"frequency_cm-1": 162, "symmetry": "Ag", "relative_intensity": null, "raman_active": true, "kinetic_energy": "Ca 66%, O 34%"}, {"frequency_cm-1": 163, "symmetry": "Au (∥ b)", "relative_intensity": 0, "raman_active": false, "kinetic_energy": "Ca 68%, In 22%"}, {"frequency_cm-1": 167, "symmetry": "Bg", "relative_intensity": null, "raman_active": true, "kinetic_energy": "O 57%, Ca 43%"}, {"frequency_cm-1": 186, "symmetry": "Ag", "relative_intensity": null, "raman_active": true, "kinetic_energy": "Ca 93%"}, {"frequency_cm-1": 189, "symmetry": "Bu (⊥ b)", "relative_intensity": 26, "raman_active": false, "kinetic_energy": "Ca 51%, O 28%, In 19%"}, {"frequency_cm-1": 190, "symmetry": "Au (∥ b)", "relative_intensity": 36, "raman_active": false, "kinetic_energy": "O 56%, Nb 16%, Ca 15%"}, {"frequency_cm-1": 195, "symmetry": "Bg", "relative_intensity": null, "raman_active": true, "kinetic_energy": "Ca 66%, O 34%"}, {"frequency_cm-1": 201, "symmetry": "Bu (⊥ b)", "relative_intensity": 74, "raman_active": false, "kinetic_energy": "O 50%, In 36%"}, {"frequency_cm-1": 201, "symmetry": "Au (∥ b)", "relative_intensity": 5, "raman_active": false, "kinetic_energy": "O 58%, Nb 19%, In 15%"}, {"frequency_cm-1": 205, "symmetry": "Au (∥ b)", "relative_intensity": 0, "raman_active": false, "kinetic_energy": "Ca 48%, In 37%"}, {"frequency_cm-1": 206, "symmetry": "Bu (⊥ b)", "relative_intensity": 41, "raman_active": false, "kinetic_energy": "In 55%, O 23%"}, {"frequency_cm-1": 218, "symmetry": "Bg", "relative_intensity": null, "raman_active": true, "kinetic_energy": "O 52%, Ca 48%"}, {"frequency_cm-1": 225, "symmetry": "Bg", "relative_intensity": null, "raman_active": true, "kinetic_energy": "Ca 51%, O 49%"}, {"frequency_cm-1": 251, "symmetry": "Bg", "relative_intensity": null, "raman_active": true, "kinetic_energy": "Ca 61%, O 39%"}, {"frequency_cm-1": 251, "symmetry": "Au (∥ b)", "relative_intensity": 38, "raman_active": false, "kinetic_energy": "Nb 30%, O 27%, In 22%"}, {"frequency_cm-1": 261, "symmetry": "Ag", "relative_intensity": null, "raman_active": true, "kinetic_energy": "Ca 74%, O 26%"}, {"frequency_cm-1": 262, "symmetry": "Bu (⊥ b)", "relative_intensity": 1, "raman_active": false, "kinetic_energy": "Ca 32%, Nb 29%, O 23%"}, {"frequency_cm-1": 266, "symmetry": "Au (∥ b)", "relative_intensity": 10, "raman_active": false, "kinetic_energy": "O 85%"}, {"frequency_cm-1": 271, "symmetry": "Ag", "relative_intensity": null, "raman_active": true, "kinetic_energy": "O 82%, Ca 18%"}, {"frequency_cm-1": 291, "symmetry": "Bu (⊥ b)", "relative_intensity": 6, "raman_active": false, "kinetic_energy": "Nb 40%, O 40%"}, {"frequency_cm-1": 298, "symmetry": "Au (∥ b)", "relative_intensity": 55, "raman_active": false, "kinetic_energy": "O 59%, Nb 24%"}, {"frequency_cm-1": 301, "symmetry": "Bu (⊥ b)", "relative_intensity": 7, "raman_active": false, "kinetic_energy": "O 63%, Ca 20%"}, {"frequency_cm-1": 311, "symmetry": "Bg", "relative_intensity": null, "raman_active": true, "kinetic_energy": "O 80%, Ca 20%"}, {"frequency_cm-1": 321, "symmetry": "Ag", "relative_intensity": null, "raman_active": true, "kinetic_energy": "O 90%"}, {"frequency_cm-1": 323, "symmetry": "Au (∥ b)", "relative_intensity": 51, "raman_active": false, "kinetic_energy": "Nb 41%, O 30%, Ca 17%"}, {"frequency_cm-1": 338, "symmetry": "Bu (⊥ b)", "relative_intensity": 98, "raman_active": false, "kinetic_energy": "O 56%, Nb 30%"}, {"frequency_cm-1": 340, "symmetry": "Au (∥ b)", "relative_intensity": 2, "raman_active": false, "kinetic_energy": "O 66%, Ca 16%"}, {"frequency_cm-1": 354, "symmetry": "Bu (⊥ b)", "relative_intensity": 100, "raman_active": false, "kinetic_energy": "O 55%, Nb 21%, Ca 16%"}, {"frequency_cm-1": 371, "symmetry": "Ag", "relative_intensity": null, "raman_active": true, "kinetic_energy": "O 95%"}, {"frequency_cm-1": 374, "symmetry": "Bu (⊥ b)", "relative_intensity": 26, "raman_active": false, "kinetic_energy": "O 73%, Nb 16%"}, {"frequency_cm-1": 381, "symmetry": "Bg", "relative_intensity": null, "raman_active": true, "kinetic_energy": "O 95%"}, {"frequency_cm-1": 410, "symmetry": "Au (∥ b)", "relative_intensity": 11, "raman_active": false, "kinetic_energy": "O 68%, Nb 19%"}, {"frequency_cm-1": 420, "symmetry": "Bu (⊥ b)", "relative_intensity": 2, "raman_active": false, "kinetic_energy": "O 81%"}, {"frequency_cm-1": 434, "symmetry": "Ag", "relative_intensity": null, "raman_active": true, "kinetic_energy": "O 100%"}, {"frequency_cm-1": 439, "symmetry": "Bg", "relative_intensity": null, "raman_active": true, "kinetic_energy": "O 98%"}, {"frequency_cm-1": 440, "symmetry": "Ag", "relative_intensity": null, "raman_active": true, "kinetic_energy": "O 100%"}, {"frequency_cm-1": 462, "symmetry": "Au (∥ b)", "relative_intensity": 6, "raman_active": false, "kinetic_energy": "O 86%"}, {"frequency_cm-1": 469, "symmetry": "Bg", "relative_intensity": null, "raman_active": true, "kinetic_energy": "O 100%"}, {"frequency_cm-1": 513, "symmetry": "Ag", "relative_intensity": null, "raman_active": true, "kinetic_energy": "O 100%", "motion": "stretches Nb–O"}, {"frequency_cm-1": 525, "symmetry": "Bg", "relative_intensity": null, "raman_active": true, "kinetic_energy": "O 100%", "motion": "stretches Nb–O"}, {"frequency_cm-1": 530, "symmetry": "Bu (⊥ b)", "relative_intensity": 17, "raman_active": false, "kinetic_energy": "O 95%", "motion": "stretches Nb–O"}, {"frequency_cm-1": 530, "symmetry": "Ag", "relative_intensity": null, "raman_active": true, "kinetic_energy": "O 100%", "motion": "stretches Nb–O"}, {"frequency_cm-1": 539, "symmetry": "Au (∥ b)", "relative_intensity": 89, "raman_active": false, "kinetic_energy": "O 96%", "motion": "stretches Nb–O"}, {"frequency_cm-1": 552, "symmetry": "Bu (⊥ b)", "relative_intensity": 88, "raman_active": false, "kinetic_energy": "O 96%", "motion": "stretches Nb–O"}, {"frequency_cm-1": 559, "symmetry": "Au (∥ b)", "relative_intensity": 12, "raman_active": false, "kinetic_energy": "O 88%", "motion": "stretches Nb–O"}, {"frequency_cm-1": 570, "symmetry": "Au (∥ b)", "relative_intensity": 7, "raman_active": false, "kinetic_energy": "O 93%", "motion": "stretches Nb–O"}, {"frequency_cm-1": 575, "symmetry": "Bu (⊥ b)", "relative_intensity": 79, "raman_active": false, "kinetic_energy": "O 95%", "motion": "stretches Nb–O"}, {"frequency_cm-1": 692, "symmetry": "Bg", "relative_intensity": null, "raman_active": true, "kinetic_energy": "O 98%", "motion": "stretches Nb–O"}, {"frequency_cm-1": 762, "symmetry": "Bg", "relative_intensity": null, "raman_active": true, "kinetic_energy": "O 99%", "motion": "stretches Nb–O"}, {"frequency_cm-1": 774, "symmetry": "Ag", "relative_intensity": null, "raman_active": true, "kinetic_energy": "O 100%", "motion": "stretches Nb–O"}]}, "ground_state": {"method": "r²SCAN", "program": "dft", "energy_above_hull_meV_per_atom": 0, "magnetic_order": "none"}, "notes_on_the_results": {"notes": ["The second strongest line, at 338 cm⁻¹, is 98% as strong as the strongest, so a small error could make them change places.", "The Born charges, as means over directions and each element's atoms, are 2.43 for Ca, 3.95 for In, 6.71 for Nb and −2.59 for O. A line's dipole needn't follow from the mean Born charges, since their principal values run from −4.22 to −1.68 for O."]}, "run_times": {"this_property": ["r²SCAN DFPT Γ-point phonons, permittivity and Born charges with their ground state (20 atoms, 36 k-points, further k-points of its own for the field's response): 53 s on 16 vCPUs (AMD EPYC)."]}}